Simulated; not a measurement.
{"material": "amorphous SiO₂/largely crystalline HfO₂ with an oxide layer of Sn, at 10.9×10¹⁴ cations/cm²", "family": "thinner and thicker dipole layers between amorphous silica and largely crystalline hafnia", "design": {"dopant": "Sn", "codopant": null, "share": 50, "cations": 12}, "added_cations_1e14_per_cm2": {"Sn": 10.88}, "method": "Learned potentials made this structure. NEP89 quenched the two films, and PET-MAD relaxed them, and then, with every mass set to 25 u, melted the middle of the stack at 5000 K, held it at 3200 K for 4.5 ps, cooled it to 1400 K in 9 ps and then to 100 K, and relaxed it. r²SCAN at 500 eV (PAW, Γ point, dipole correction) then relaxed it for up to 12 steps, towards 0.12 eV/Å. Atoms tagged 0 stayed where the potentials put them, and those tagged 2 moved as one body. The undoped stacks' and crystalline oxides' values were calculated beforehand in the DFT code, with the same PAW files. A threshold shift is the vacuum step of a blank, which is the same stack with a layer of HfO₂, less this stack's. The blank's layer has as many cations as this one. What HSE06 adds to the blank is taken from a blank with eight. No cell was tested for whether bonds still join the silica to the hafnia.", "check_against_measurements": "At this dose the method failed its check. With La, Al and Y, mean shifts from the blank were 0.37 V off, where predicting no shift gives 0.29, though the three came out in the measured order. From the stack with no layer, which wasn't the check's zero, they were 0.20 V off. The measured values were interpolated or scaled from other doses, and the other elements and quantities are unchecked at this one. No measured shift was compared for Sn.", "limits": "There is no silicon channel, gate metal or fixed charge, and the layer was put at the interface by hand. The potentials have no explicit long-range electrostatics. PET-MAD's energies favour large dipoles more than r²SCAN's do, so it probably exaggerates differences between layers. The slab's free faces can set its gap. The melt's height is fixed by an assumed volume for each oxide, which the added thickness mostly repeats.", "note": "This is one small glass. Its step scatters from glass to glass by 0.6 to 1.2 V, depending on the layer, so only the mean of many is a prediction. A state's shares are as the DFT code divides it among the atoms, and another division would give other shares.", "zero_of_the_shifts": "The blank only adds HfO₂ to HfO₂, which should shift nothing, yet its vacuum step lies 0.41 ± 0.05 V from that of the stack with no layer, for an unknown cause. So the zero of these shifts is unsure by about that much, and those from the blank were mostly more negative than the measured ones.", "threshold_shift_of_all_cells_V": {"mean": 0.073, "standard_error": 0.07, "cells": 122, "mean_from_the_stack_with_no_layer": 0.473}, "r2SCAN": {"vacuum_step_hafnia_less_silica_eV": -0.076, "slab_gap_eV": 2.372, "highest_filled_state_shares": {"Si": 0.0, "O": 0.96, "Hf": 0.04, "Sn": 0.0}, "lowest_empty_state_shares": {"Si": 0.02, "O": 0.59, "Hf": 0.02, "Sn": 0.36}, "threshold_shift_V": -0.663, "largest_force_left_eV_per_angstrom": 0.11, "dopants": {"Sn": {"effective_coordination_number": 5.17, "oxygen_bond_angstrom": 2.034, "share_of_its_oxygens_on_Si": 0.34, "share_of_its_oxygens_on_Hf": 0.51}}, "Si_O_Si_bridges": 41, "oxygens_on_one_Si": 15, "O_O_bonds": 0}, "structure_from_the_learned_potentials": {"cell_angstrom": [10.5, 10.5, 32.0], "elements": "Si O O Si Si Si Si O O Si Si O Si O O O O O O Si O O Si O O O O Si O Si O Si O O O O O O Si O O O Si O Si O Si Si O Si O Si Si O O Si O O O O O O O Si O Si O O O O O O O O O O Hf O O O O O O Hf Hf O Hf Hf Hf Hf O Hf O O Hf Hf Hf O O O O O O Hf Hf O O O O O O O Hf O O Hf O O O O O Hf O Hf O O O O O O O Hf O Hf O Hf Hf O O O Hf O Hf Hf O O Sn O Sn Sn O O O O O Sn Sn Sn O O O Sn O O O O Sn O O O O Sn O O O Sn Sn O Sn O", "tags": "111001111100101010001101100110101000101010111000011100101001101101110101111211211211111112111211211121221121112122111221211122121221121121112211111111111111111111111111111111111111", "positions_angstrom": [[0.838, 10.062, 13.818], [3.115, 5.609, 9.936], [0.814, 0.103, 12.273], [3.596, 3.694, 6.808], [5.059, 10.08, 8.628], [6.032, 5.183, 13.548], [2.393, 3.845, 12.281], [9.714, 10.259, 14.278], [9.033, 2.159, 14.753], [5.446, 3.391, 18.31], [6.963, 6.134, 8.395], [6.933, 4.547, 8.686], [9.913, 10.323, 11.455], [4.485, 0.013, 5.417], [2.994, 5.354, 12.546], [4.47, 0.942, 7.932], [3.269, 3.224, 11.002], [0.477, 1.61, 8.075], [4.698, 9.013, 7.48], [1.615, 8.083, 7.267], [1.728, 7.354, 11.38], [10.334, 5.857, 9.538], [4.222, 6.594, 6.761], [6.423, 8.203, 15.185], [7.098, 2.111, 13.447], [10.227, 4.294, 7.417], [6.672, 10.283, 8.794], [5.141, 9.984, 11.565], [8.055, 1.393, 17.063], [5.058, 1.201, 6.414], [7.384, 4.65, 14.432], [3.952, 9.093, 6.016], [10.034, 0.102, 9.895], [4.401, 7.62, 5.48], [2.312, 8.982, 6.057], [0.42, 6.954, 7.194], [6.247, 9.756, 17.879], [8.428, 6.353, 7.693], [3.014, 4.043, 9.616], [5.656, 6.439, 7.503], [8.824, 0.865, 12.109], [4.059, 3.789, 8.355], [6.104, 2.499, 12.205], [5.051, 5.825, 14.635], [7.671, 3.433, 9.635], [4.502, 2.638, 5.964], [7.608, 0.792, 7.895], [0.862, 3.185, 7.892], [8.03, 2.126, 8.767], [6.071, 7.292, 11.251], [3.316, 5.969, 16.775], [10.196, 4.856, 10.856], [9.959, 5.845, 7.933], [2.048, 3.235, 6.792], [4.302, 9.613, 12.904], [10.395, 0.1, 8.328], [6.762, 6.926, 9.823], [1.39, 3.783, 9.318], [3.802, 5.15, 6.159], [4.434, 9.838, 10.097], [5.478, 1.07, 11.768], [8.996, 0.065, 7.466], [1.826, 0.364, 14.77], [3.044, 6.45, 11.322], [0.916, 9.347, 8.068], [8.472, 1.031, 13.691], [6.663, 3.113, 10.844], [4.451, 7.245, 11.296], [6.688, 1.162, 6.579], [9.618, 5.81, 12.043], [2.917, 7.122, 7.675], [9.066, 3.814, 10.357], [5.181, 9.838, 20.518], [3.283, 10.268, 22.275], [3.426, 7.664, 23.034], [6.71, 0.301, 26.583], [8.068, 10.24, 18.369], [0.791, 0.712, 22.258], [8.64, 6.077, 24.943], [10.059, 5.979, 21.644], [2.343, 1.429, 20.15], [9.904, 4.037, 24.201], [8.96, 6.508, 16.877], [0.783, 0.054, 20.367], [3.259, 5.979, 18.936], [1.96, 6.604, 20.416], [4.165, 1.102, 20.884], [2.18, 2.321, 18.337], [0.132, 2.431, 23.166], [5.238, 5.877, 25.452], [9.124, 7.672, 22.931], [5.554, 2.462, 23.625], [6.381, 8.879, 11.575], [3.551, 9.469, 25.411], [6.9, 10.025, 21.82], [10.305, 5.96, 23.674], [7.577, 7.655, 24.236], [6.518, 8.25, 22.541], [7.17, 6.145, 20.357], [4.571, 2.231, 19.05], [6.622, 4.879, 26.426], [8.264, 1.33, 19.61], [0.342, 7.578, 24.706], [5.47, 9.92, 25.392], [5.709, 5.887, 21.812], [4.938, 1.21, 14.984], [7.384, 2.744, 24.493], [6.227, 6.087, 23.729], [6.214, 1.522, 21.559], [3.881, 2.339, 22.452], [1.962, 2.54, 24.327], [1.197, 3.828, 21.869], [2.714, 0.612, 24.155], [6.036, 7.948, 25.563], [4.807, 4.812, 18.715], [9.314, 7.926, 20.932], [9.498, 6.675, 19.302], [6.356, 0.333, 23.775], [4.596, 4.164, 24.429], [8.901, 9.909, 21.842], [3.484, 6.609, 25.954], [2.858, 4.163, 23.178], [3.924, 5.071, 21.791], [2.867, 8.299, 21.3], [8.519, 9.335, 24.854], [9.863, 0.869, 24.298], [1.186, 8.65, 16.734], [8.875, 2.464, 26.532], [2.93, 3.273, 16.473], [1.811, 5.703, 23.92], [4.431, 1.355, 24.979], [0.605, 5.004, 20.271], [1.114, 6.043, 18.013], [8.152, 0.993, 25.413], [4.543, 7.18, 20.414], [10.173, 9.467, 23.57], [8.277, 4.12, 25.627], [7.545, 8.843, 20.001], [0.744, 8.68, 21.606], [9.115, 2.628, 21.944], [2.434, 7.736, 24.71], [1.429, 9.667, 24.459], [7.61, 2.897, 20.847], [7.875, 5.569, 18.564], [9.968, 9.231, 19.289], [6.958, 3.644, 18.957], [3.073, 1.82, 15.117], [0.596, 3.283, 17.261], [5.294, 9.817, 14.589], [7.287, 2.751, 15.604], [9.462, 8.797, 11.721], [1.069, 8.472, 13.897], [6.418, 3.991, 22.054], [6.54, 6.222, 12.404], [8.963, 9.115, 16.908], [8.392, 8.811, 15.054], [10.349, 7.734, 17.778], [4.973, 7.024, 16.198], [0.878, 4.077, 11.709], [9.354, 4.055, 19.481], [8.443, 4.077, 16.763], [9.09, 5.431, 15.197], [2.502, 2.94, 13.59], [2.949, 0.821, 17.143], [3.98, 8.805, 15.748], [6.368, 6.814, 17.76], [2.829, 9.387, 17.405], [4.012, 7.912, 18.107], [7.34, 10.378, 14.315], [2.324, 9.433, 19.509], [9.101, 7.204, 14.181], [9.369, 2.589, 18.05], [2.263, 4.161, 19.232], [5.389, 3.798, 12.94], [0.331, 1.317, 18.748], [1.656, 4.852, 16.413], [5.736, 8.312, 19.187], [5.709, 3.22, 16.707], [0.101, 7.419, 12.534], [0.507, 5.184, 14.867]]}, "structure_after_r2SCAN": {"cell_angstrom": [10.5, 10.5, 32.0], "elements": "Si O O Si Si Si Si O O Si Si O Si O O O O O O Si O O Si O O O O Si O Si O Si O O O O O O Si O O O Si O Si O Si Si O Si O Si Si O O Si O O O O O O O Si O Si O O O O O O O O O O Hf O O O O O O Hf Hf O Hf Hf Hf Hf O Hf O O Hf Hf Hf O O O O O O Hf Hf O O O O O O O Hf O O Hf O O O O O Hf O Hf O O O O O O O Hf O Hf O Hf Hf O O O Hf O Hf Hf O O Sn O Sn Sn O O O O O Sn Sn Sn O O O Sn O O O O Sn O O O O Sn O O O Sn Sn O Sn O", "tags": "111001111100101010001101100110101000101010111000011100101001101101110101111211211211111112111211211121221121112122111221211122121221121121112211111111111111111111111111111111111111", "positions_angstrom": [[0.835, 10.138, 13.788], [3.085, 5.635, 9.907], [0.801, 0.158, 12.236], [3.596, 3.694, 6.808], [5.059, 10.08, 8.628], [5.991, 5.274, 13.497], [2.362, 3.928, 12.264], [9.716, 10.371, 14.249], [9.037, 2.292, 14.686], [5.379, 3.568, 18.172], [6.963, 6.134, 8.395], [6.933, 4.547, 8.686], [9.894, 10.384, 11.44], [4.485, 0.013, 5.417], [2.956, 5.44, 12.508], [4.47, 0.942, 7.932], [3.257, 3.282, 11.015], [0.477, 1.61, 8.075], [4.698, 9.013, 7.48], [1.615, 8.083, 7.267], [1.703, 7.426, 11.327], [10.325, 5.87, 9.535], [4.222, 6.594, 6.761], [6.379, 8.332, 15.092], [7.096, 2.224, 13.403], [10.227, 4.294, 7.417], [6.672, 10.283, 8.794], [5.118, 10.036, 11.546], [8.022, 1.573, 16.976], [5.058, 1.201, 6.414], [7.355, 4.758, 14.345], [3.952, 9.093, 6.016], [10.018, 0.124, 9.881], [4.401, 7.62, 5.48], [2.312, 8.982, 6.057], [0.42, 6.954, 7.194], [6.218, 9.927, 17.774], [8.428, 6.353, 7.693], [3.006, 4.064, 9.606], [5.656, 6.439, 7.503], [8.816, 0.946, 12.073], [4.059, 3.789, 8.355], [6.058, 2.568, 12.188], [5.028, 5.942, 14.581], [7.658, 3.434, 9.63], [4.502, 2.638, 5.964], [7.608, 0.792, 7.895], [0.862, 3.185, 7.892], [8.03, 2.126, 8.767], [6.047, 7.354, 11.203], [3.232, 6.17, 16.66], [10.157, 4.896, 10.859], [9.959, 5.845, 7.933], [2.048, 3.235, 6.792], [4.276, 9.652, 12.872], [10.395, 0.1, 8.328], [6.76, 6.965, 9.795], [1.39, 3.783, 9.318], [3.802, 5.15, 6.159], [4.409, 9.882, 10.087], [5.449, 1.12, 11.781], [8.996, 0.065, 7.466], [1.869, 0.444, 14.683], [3.016, 6.514, 11.268], [0.916, 9.347, 8.068], [8.486, 1.143, 13.654], [6.615, 3.134, 10.809], [4.427, 7.301, 11.224], [6.688, 1.162, 6.579], [9.594, 5.873, 12.032], [2.917, 7.122, 7.675], [9.032, 3.843, 10.374], [5.123, 10.036, 20.398], [3.19, 10.465, 22.139], [3.351, 7.855, 22.93], [6.6, 0.523, 26.468], [8.032, 10.431, 18.28], [0.727, 0.962, 22.159], [8.53, 6.299, 24.828], [9.989, 6.219, 21.531], [2.283, 1.639, 20.052], [9.794, 4.259, 24.087], [8.923, 6.681, 16.758], [0.738, 0.28, 20.288], [3.196, 6.171, 18.83], [1.879, 6.813, 20.295], [4.101, 1.304, 20.78], [2.118, 2.53, 18.249], [0.016, 2.653, 23.071], [5.128, 6.099, 25.338], [9.019, 7.892, 22.819], [5.445, 2.687, 23.522], [6.361, 8.937, 11.538], [3.441, 9.691, 25.296], [6.829, 10.239, 21.714], [10.193, 6.185, 23.576], [7.467, 7.877, 24.122], [6.423, 8.487, 22.435], [7.065, 6.295, 20.232], [4.5, 2.424, 18.932], [6.512, 5.101, 26.312], [8.186, 1.527, 19.519], [0.232, 7.8, 24.592], [5.36, 10.142, 25.278], [5.601, 6.058, 21.705], [4.9, 1.356, 14.885], [7.274, 2.966, 24.379], [6.122, 6.303, 23.607], [6.13, 1.728, 21.442], [3.772, 2.536, 22.352], [1.852, 2.762, 24.213], [1.104, 4.039, 21.76], [2.604, 0.834, 24.041], [5.926, 8.17, 25.448], [4.728, 4.991, 18.544], [9.273, 8.148, 20.832], [9.397, 6.912, 19.192], [6.246, 0.555, 23.661], [4.486, 4.386, 24.315], [8.838, 10.128, 21.729], [3.374, 6.831, 25.84], [2.751, 4.38, 23.086], [3.814, 5.256, 21.662], [2.808, 8.501, 21.202], [8.409, 9.557, 24.74], [9.753, 1.091, 24.183], [1.125, 8.868, 16.65], [8.765, 2.686, 26.418], [2.897, 3.46, 16.401], [1.701, 5.925, 23.806], [4.321, 1.577, 24.865], [0.536, 5.216, 20.196], [1.042, 6.246, 17.9], [8.042, 1.215, 25.299], [4.476, 7.366, 20.302], [10.065, 9.681, 23.483], [8.166, 4.342, 25.513], [7.49, 9.034, 19.906], [0.697, 8.91, 21.506], [9.018, 2.886, 21.818], [2.324, 7.958, 24.596], [1.319, 9.889, 24.344], [7.502, 3.108, 20.731], [7.812, 5.764, 18.456], [9.921, 9.456, 19.184], [6.885, 3.824, 18.828], [3.041, 1.955, 15.106], [0.531, 3.447, 17.125], [5.271, 9.963, 14.536], [7.267, 2.885, 15.514], [9.427, 8.866, 11.712], [1.041, 8.542, 13.867], [6.305, 4.182, 21.952], [6.513, 6.291, 12.351], [8.898, 9.276, 16.82], [8.348, 8.924, 14.975], [10.294, 7.928, 17.678], [4.914, 7.183, 16.113], [0.845, 4.132, 11.695], [9.297, 4.284, 19.353], [8.391, 4.244, 16.656], [9.049, 5.565, 15.109], [2.441, 3.055, 13.589], [2.887, 0.999, 17.061], [3.94, 8.978, 15.684], [6.318, 6.993, 17.643], [2.779, 9.561, 17.33], [3.973, 8.084, 18.014], [7.33, 10.51, 14.267], [2.286, 9.646, 19.4], [9.028, 7.322, 14.086], [9.315, 2.789, 17.97], [2.174, 4.364, 19.112], [5.349, 3.879, 12.907], [0.272, 1.547, 18.681], [1.602, 5.025, 16.325], [5.692, 8.495, 19.088], [5.664, 3.355, 16.578], [0.085, 7.492, 12.494], [0.466, 5.374, 14.767]]}, "run_times": ["melt and quench of 2 cells with the learned potential PET-MAD, 64 runs (180 atoms): 2,368 to 6,278 s each on 4 vCPUs (AMD EPYC, Intel Xeon).", "r²SCAN relaxation, 126 runs (180 atoms): 95 to 953 s each on 16 vCPUs (AMD EPYC, Intel Xeon).", "HSE06 single point, 4 runs (180 atoms): 495 to 912 s each on 16 vCPUs (AMD EPYC, Intel Xeon)."]}